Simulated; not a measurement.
{"formula": "Cr2AlC", "space_group": "P6_3/mmc", "property": "cell", "units": {"volume": "Å³ per atom", "a": "Å", "c": "Å"}, "notes": ["A calculated cell leaves out zero-point and thermal expansion, unless its method names them.", "The starting structure is a calculated one from the Materials Project, with 8 atoms in the primitive cell.", "Each ground state has the lowest of a few collinear magnetic orders, which needn't be the real crystal's.", "A method without structure_from relaxed the crystal itself. Its time sums all of its runs on this crystal, with any search of magnetic orders. A method with structure_from starts from that ground state, whose runs its time leaves out, and so does one with relaxed_again_from, which then relaxes the crystal by its own method. Runs on elements and free atoms, which many crystals share, are mostly left out too. Machines differ, so like runs' times can differ severalfold. K-points are counted before symmetry."], "calculated": {"the local density approximation": [{"method": "LDA", "program": "our DFT code", "values": {"volume": 10.51, "a": 2.79, "c": 12.477}, "magnetic_order": "none", "vCPU_hours": 0.42, "longest_run": "Our DFT code, LDA single point (16 atoms, 294 k-points, spin-polarised, light settings): 23 s on 4 vCPUs (Intel Xeon)"}], "GGAs": [{"method": "AM05", "program": "VASP 6.6.1", "values": {"volume": 10.75, "a": 2.806, "c": 12.611}, "magnetic_order": "none"}, {"method": "BLYP", "program": "our DFT code", "values": {"volume": 11.58, "a": 2.895, "c": 12.763}, "magnetic_order": "antiferromagnetic", "vCPU_hours": 0.97, "longest_run": "Our DFT code, BLYP single point (8 atoms, 432 k-points, spin-polarised, light settings): 60 s on 4 vCPUs (Intel Xeon)"}, {"method": "PBE", "program": "our DFT code", "values": {"volume": 11.16, "a": 2.847, "c": 12.715}, "magnetic_order": "antiferromagnetic", "vCPU_hours": 0.93, "longest_run": "Our DFT code, PBE single point (8 atoms, 432 k-points, spin-polarised, light settings): 46 s on 4 vCPUs (Intel Xeon)"}, {"method": "PBEsol", "program": "our DFT code", "values": {"volume": 10.78, "a": 2.812, "c": 12.598}, "magnetic_order": "none", "vCPU_hours": 1.1, "longest_run": "Our DFT code, PBEsol single point (16 atoms, 528 k-points, spin-polarised): 42 s on 16 vCPUs (Intel Xeon)"}, {"method": "revPBE", "program": "our DFT code", "values": {"volume": 11.35, "a": 2.863, "c": 12.791}, "magnetic_order": "antiferromagnetic", "vCPU_hours": 0.91, "longest_run": "Our DFT code, revPBE relaxation (8 atoms, 441 k-points, spin-polarised, 11 steps): 54 s on 4 vCPUs (Intel Xeon)"}, {"method": "RPBE", "program": "our DFT code", "values": {"volume": 11.42, "a": 2.869, "c": 12.818}, "magnetic_order": "antiferromagnetic", "vCPU_hours": 1.2, "longest_run": "Our DFT code, RPBE single point (8 atoms, 432 k-points, spin-polarised, light settings): 47 s on 16 vCPUs (AMD EPYC)"}, {"method": "PBEsol, at 300 K with vibrations, on the crystal relaxed again in that", "program": "Our DFT code; the learned potential PET-OMAD; the learned potential PET-MAD; the learned potential PET-OMat", "relaxed_again_from": "r²SCAN", "calculation": "quasi-harmonic phonons", "notes": ["Learned potentials only chose its wavevectors and screened its stability."], "values": {"volume": 10.9}, "details": {"volume": "and 10.79 without them"}, "vCPU_hours": 2.7, "longest_run": "Our DFT code, PBEsol single point (32 atoms, 96 k-points): 72 s on 16 vCPUs (Intel Xeon)"}], "GGAs with dispersion forces": [{"method": "BEEF-vdW", "program": "VASP 6.6.1", "values": {"volume": 11.21, "a": 2.85, "c": 12.752}, "magnetic_order": "antiferromagnetic"}, {"method": "optB86b-vdW", "program": "VASP 6.6.1", "values": {"volume": 11.0, "a": 2.834, "c": 12.652}, "magnetic_order": "antiferromagnetic, undecided"}, {"method": "optB88-vdW", "program": "VASP 6.6.1", "values": {"volume": 11.14, "a": 2.85, "c": 12.67}, "magnetic_order": "antiferromagnetic"}, {"method": "PBE+D3", "program": "our DFT code", "values": {"volume": 10.81, "a": 2.816, "c": 12.598}, "magnetic_order": "antiferromagnetic, undecided", "vCPU_hours": 1.0, "longest_run": "Our DFT code, PBE+D3 single point with band energies (16 atoms, 504 k-points, bands at 242 k-points, spin-polarised): 69 s on 16 vCPUs (Intel Xeon)"}, {"method": "rev-vdW-DF2", "program": "VASP 6.6.1", "values": {"volume": 11.0, "a": 2.834, "c": 12.647}, "magnetic_order": "antiferromagnetic, undecided"}, {"method": "revPBE+D3", "program": "our DFT code", "values": {"volume": 10.67, "a": 2.802, "c": 12.56}, "magnetic_order": "antiferromagnetic, undecided", "vCPU_hours": 1.1, "longest_run": "Our DFT code, revPBE+D3 single point with band energies (16 atoms, 528 k-points, bands at 242 k-points, spin-polarised): 69 s on 16 vCPUs (Intel Xeon)"}, {"method": "rVV10", "program": "VASP 6.6.1", "values": {"volume": 11.27, "a": 2.856, "c": 12.759}, "magnetic_order": "antiferromagnetic"}, {"method": "vdW-DF-cx", "program": "VASP 6.6.1", "values": {"volume": 10.9, "a": 2.823, "c": 12.632}, "magnetic_order": "antiferromagnetic, undecided"}, {"method": "vdW-DF2", "program": "VASP 6.6.1", "values": {"volume": 11.72, "a": 2.902, "c": 12.853}, "magnetic_order": "antiferromagnetic"}, {"method": "vdW-DF3-opt2", "program": "VASP 6.6.1", "values": {"volume": 10.96, "a": 2.83, "c": 12.632}, "magnetic_order": "antiferromagnetic, undecided"}], "meta-GGAs": [{"method": "LAK", "program": "VASP 6.6.1", "values": {"volume": 11.85, "a": 2.866, "c": 13.328}, "magnetic_order": "antiferromagnetic"}, {"method": "MS2", "program": "VASP 6.6.1", "notes": ["In our tests on magnetic metals, MS2's runs in VASP on one structure settled in states up to 0.17 eV per atom apart."], "values": {"volume": 11.21, "a": 2.845, "c": 12.788}, "magnetic_order": "antiferromagnetic"}, {"method": "OFR2", "program": "VASP 6.6.1", "values": {"volume": 11.08, "a": 2.837, "c": 12.716}, "magnetic_order": "antiferromagnetic"}, {"method": "revTPSS", "program": "VASP 6.6.1", "values": {"volume": 10.94, "a": 2.824, "c": 12.673}, "magnetic_order": "antiferromagnetic"}, {"method": "r²SCAN", "program": "our DFT code", "values": {"volume": 11.27, "a": 2.852, "c": 12.795}, "magnetic_order": "antiferromagnetic", "vCPU_hours": 0.98, "longest_run": "Our DFT code, r²SCAN single point (8 atoms, 432 k-points, spin-polarised, light settings): 2.5 min on 4 vCPUs (Intel Xeon 6975P-C)"}, {"method": "r²SCAN", "program": "VASP 6.6.1", "values": {"volume": 11.27, "a": 2.853, "c": 12.796}, "magnetic_order": "antiferromagnetic"}, {"method": "r²SCAN+D3", "program": "our DFT code", "values": {"volume": 11.09, "a": 2.837, "c": 12.734}, "magnetic_order": "antiferromagnetic", "vCPU_hours": 1.8, "longest_run": "Our DFT code, r²SCAN+D3 single point (8 atoms, 441 k-points, spin-polarised, light settings): 3.7 min on 4 vCPUs (Intel Xeon)"}, {"method": "r²SCAN+D4", "program": "our DFT code", "values": {"volume": 11.15, "a": 2.842, "c": 12.752}, "magnetic_order": "antiferromagnetic", "vCPU_hours": 1.2, "longest_run": "Our DFT code, r²SCAN+D4 single point (8 atoms, 441 k-points, spin-polarised, light settings): 3.5 min on 4 vCPUs (Intel Xeon)"}, {"method": "r²SCAN+rVV10", "program": "our DFT code", "values": {"volume": 11.18, "a": 2.845, "c": 12.768}, "magnetic_order": "antiferromagnetic", "vCPU_hours": 1.5, "longest_run": "Our DFT code, r²SCAN+rVV10 single point (8 atoms, 441 k-points, spin-polarised, light settings): 4.3 min on 4 vCPUs (Intel Xeon)"}, {"method": "SCAN", "program": "VASP 6.6.1", "values": {"volume": 11.17, "a": 2.846, "c": 12.735}, "magnetic_order": "antiferromagnetic"}, {"method": "r²SCAN, at 300 K with vibrations", "program": "Our DFT code; the learned potential PET-OMat", "structure_from": "r²SCAN", "calculation": "quasi-harmonic phonons", "magnetic_order_of_its_ground_state": "antiferromagnetic", "notes": ["Learned potentials only chose its wavevectors and screened its stability."], "values": {"volume": 11.42}, "details": {"volume": "and 11.27 without them"}, "vCPU_hours": 6.5, "longest_run": "Our DFT code, r²SCAN single point (32 atoms, 72 k-points, spin-polarised): 3.1 min on 16 vCPUs (Intel Xeon)"}], "hybrid functionals": [{"method": "B3LYP", "program": "our DFT code", "values": {"volume": 11.73, "a": 2.898, "c": 12.899}, "magnetic_order": "antiferromagnetic, undecided", "vCPU_hours": 22, "longest_run": "Our DFT code, B3LYP relaxation (16 atoms, 100 k-points, spin-polarised, 6 steps): 23 min on 16 vCPUs (AMD EPYC)"}, {"method": "HSE06", "program": "our DFT code", "values": {"volume": 11.72, "a": 2.883, "c": 13.028}, "magnetic_order": "ferrimagnetic, undecided", "vCPU_hours": 17, "longest_run": "Our DFT code, HSE06 relaxation (16 atoms, 100 k-points, spin-polarised, 6 steps): 25 min on 16 vCPUs (AMD EPYC)"}, {"method": "HSE06+D3", "program": "our DFT code", "values": {"volume": 11.15, "a": 2.831, "c": 12.848}, "magnetic_order": "ferrimagnetic", "vCPU_hours": 16, "longest_run": "Our DFT code, HSE06+D3 relaxation (16 atoms, 100 k-points, spin-polarised, 6 steps): 17 min on 16 vCPUs (AMD EPYC)"}, {"method": "HSEsol", "program": "our DFT code", "values": {"volume": 11.16, "a": 2.841, "c": 12.776}, "magnetic_order": "ferrimagnetic", "vCPU_hours": 15, "longest_run": "Our DFT code, HSEsol relaxation (16 atoms, 100 k-points, spin-polarised, 5 steps): 28 min on 16 vCPUs (AMD EPYC)"}, {"method": "PBE0", "program": "our DFT code", "values": {"volume": 11.49, "a": 2.861, "c": 12.966}, "magnetic_order": "ferrimagnetic, undecided", "vCPU_hours": 19, "longest_run": "Our DFT code, PBE0 relaxation (16 atoms, 100 k-points, spin-polarised, 6 steps): 24 min on 16 vCPUs (AMD EPYC)"}, {"method": "r²SCAN0", "program": "our DFT code", "values": {"volume": 12.8, "a": 2.978, "c": 13.337}, "magnetic_order": "ferromagnetic, undecided", "vCPU_hours": 22, "longest_run": "Our DFT code, r²SCAN0 relaxation (16 atoms, 100 k-points, spin-polarised, 6 steps): 39 min on 16 vCPUs (AMD EPYC)"}, {"method": "r²SCANh", "program": "our DFT code", "values": {"volume": 11.41, "a": 2.858, "c": 12.903}, "magnetic_order": "ferrimagnetic", "vCPU_hours": 22, "longest_run": "Our DFT code, r²SCANh relaxation (16 atoms, 100 k-points, spin-polarised, 9 steps): 59 min on 16 vCPUs (Intel Xeon)"}]}, "without_a_value": [{"methods": ["PBE+U in our DFT code"], "why": "Our set-up doesn't run it: PBE+U's Hubbard U and elements' energies were fitted to oxides, and don't hold in an alloy."}, {"methods": ["AFQMC on the volume, on r²SCAN in our DFT code"], "why": "Our set-up doesn't run it: As it's set up here, AFQMC walks closed shells at one k-point, so it takes only an insulator without moments, and this crystal isn't one."}]}